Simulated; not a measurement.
{"fragment": "CH3CH2I", "formula": "C2H5I", "covered_by": "Br*, 6 in the cell, or 5.3 a nm²", "face": "Mo(110)", "about": "Part of a network of reactions for the thermal atomic layer deposition of Mo on itself. The slab was cut from the crystal at rev-vdW-DF2's lattice (a = 3.149 Å), and is 6.7 Å thick, with its lowest 50% of atoms held. In rev-vdW-DF2's tests of this slab with Cl, CO and an adatom, a finer k-mesh than the energies' moved an energy of adsorption by up to 0.03 eV (1.5%), a wider cell (where the site was the same) by 0.02 eV (0.8%), and more held layers by 0.02 eV (0.9%), where the percentages are of those energies' mean size. ", "method": "Plane-wave PAW DFT in our DFT code. rev-vdW-DF2 made the structures and vibrations, from starts that learned potentials proposed, and r²SCAN+rVV10, optB88-vdW and RPBE are single points on those structures. optB88-vdW is close kin to rev-vdW-DF2, so their agreement shows little. RPBE has no dispersion, so it binds large fragments too weakly, to the slab and to each other. A star marks what is adsorbed. Energies are electronic, with no zero-point energy unless they say so. PET-MAD ran with D3 dispersion. The slab is Mo64, with its lowest 32 atoms held, in a cell of 1.12 nm² by 25 Å, with a dipole correction. Its k-mesh is 2×2 shifted for structures and 3×3 for energies, which are extrapolated from a Gaussian smearing of 0.2 eV. Each energy had a search for lower electronic states. rev-vdW-DF2's also tested for a magnet, and the other methods have spin only where it found one. In a bond or a structure the slab's atoms are marked (s) and the layer's (l), and z is from the slab's highest atom under the layer alone. Atoms count as bonded within 1.22 times the sum of their covalent radii plus 0.1 Å, and hollows of different stacking aren't told apart. Wavenumbers are with the slab held still, so by the reduced mass the stretch of a bond to one of its atoms is too low, by up to about half where that atom is much the lighter. The layer is held still too, so the stretch of a heavy atom's bond to one of its light atoms can be several times too low. The layer's copies are spectators, and whatever the equation names is added to them. Every structure has that same count, which stay whole on the slab but are arranged anew, and its energy is taken against the layer alone, as its own search arranged it, which needn't be the lowest way. What is added can squeeze the spectators into the rest of a small cell, which can cost more than on a wide face at this coverage. Only a metal atom that is added, bare or in a complex, may bond to spectators, and not if one of its ligands is their like. Any other bond to one counts as another species, and so as another step. Whether such a layer would form, or last at a process's temperature, isn't tested here.", "the_layer_alone_in_rev-vdW-DF2": {"copies_by_their_bonds": {"Br to 3 Mo": 6}}, "known_errors": ["Against 9 binding energies of H, O and small molecules on Ru, Rh and Ir, derived from measurements, the mean absolute error was 0.33 eV (29% of the mean size) in rev-vdW-DF2, 0.49 (43%) in r²SCAN+rVV10, 0.33 (29%) in optB88-vdW and 0.29 (25%) in RPBE. In rev-vdW-DF2, all of them were too strong. RPBE's error is mostly that of NH₃ and two alkanes, which it binds too weakly or not at all. In rev-vdW-DF2, 7 differences between them of over 0.2 eV (0.61 on average) were 25% off, and 100% had the right sign. So rev-vdW-DF2 missed our pass mark (0.2 eV and 25%, with differences under 50% off and 85% right in sign). Trends between faces are barely tested. No measured case had a halogen, a precursor or a large ligand, or was on Mo or a compound.", "That check is of clean faces. Among spectators only two values were checked, water's binding among O on Ru and CO's barrier to burning among O on Rh (with 0.44 of a layer, against the measured 0.5), and the mean absolute error was 0.18 eV (20% of the mean size) in rev-vdW-DF2, 0.33 (37%) in r²SCAN+rVV10, 0.18 (21%) in optB88-vdW and 0.27 (30%) in RPBE. These are too few for a pass.", "A lower arrangement may exist. A fragment that is no step's reactant has seldom had such a start.", "Of 161 random states and tops on covered faces, a search twice as long from another seed found one lower by over 0.1 eV for 29 (18%), by 1.12 eV at most, and only a higher one for 25. It found one for 1 of the 2 that had none.", "In 14 random cases with no spin in the narrower cells, VASP's r²SCAN+rVV10 gave the saddles' heights over their two ends within 0.008 eV of this program's on average (1.0% of their mean size), and 0.04 eV at worst."], "search": "The learned potential PET-MAD relaxed 72 starts, and then 32 changes to the lowest. Another learned potential relaxed the lowest again. DFT relaxed 5 of the proposed structures.", "reaction": "CH3CH2I(g) → CH3CH2I*", "its_energy_eV": {"covered": {"rev-vdW-DF2": -0.89, "r²SCAN+rVV10": -1.05, "optB88-vdW": -0.88, "RPBE": 0.19, "range": "1.24 eV, 165% of their mean size (0.17 eV without RPBE)", "signs": "differ, but only by RPBE's"}, "clean": {"rev-vdW-DF2": -1.41, "r²SCAN+rVV10": -1.55, "optB88-vdW": -1.41, "RPBE": -0.56}}, "rise_from_the_clean_face_eV": {"rev-vdW-DF2": 0.51, "r²SCAN+rVV10": 0.5, "optB88-vdW": 0.53, "RPBE": 0.75, "range": "0.25 eV, 44% of their mean size (0.03 eV without RPBE)", "signs": "agree"}, "in_rev-vdW-DF2": {"bonded": "I to 3 Mo", "bonded_on_the_clean_face": "I to 2 Mo", "bonds_to_the_slab_Å": {"I8–Mo(s)": [2.83, 2.83, 3.38]}, "own_bonds_Å": {"C1–H2": 1.1, "C1–H3": 1.1, "C1–H4": 1.1, "C1–C5": 1.51, "C5–H6": 1.1, "C5–H7": 1.1, "C5–I8": 2.29}, "bader_charge_e": -0.06, "bader_charges_e": {"C1": 0.03, "H2": 0.0, "H3": 0.01, "H4": 0.01, "C5": -0.14, "H6": 0.04, "H7": 0.03, "I8": -0.05}, "work_function_eV": {"the_layer_alone": 4.43, "with_it": 3.87}, "wavenumbers_cm-1": "43 52 70 88 105 119 217 237 363 699 890 917 1022 1107 1196 1357 1406 1430 1434 2920 2976 2992 3005 3067", "to_the_nearest_spectators_Å": ["H6–Br(l) 2.94", "H6–Br(l) 3.16", "I8–Br(l) 3.72"], "structure_Å": "C1 0.00 0.00 4.49; H2 -0.11 0.90 5.11; H3 0.30 -0.83 5.16; H4 0.83 0.16 3.79; C5 -1.27 -0.36 3.78; H6 -1.18 -1.20 3.08; H7 -2.16 -0.46 4.41; I8 -1.81 1.37 2.37; Mo(s) -3.19 1.00 -0.07; Mo(s) -0.42 0.93 -0.06; Mo(s) -1.38 3.63 -0.10; Br(l) -3.52 -2.65 2.06; Br(l) 1.51 -2.51 2.08; Br(l) -0.09 4.65 2.06"}, "run_times": ["a search for a fragment's layers with the learned potential PET-MAD (78 atoms): 1,186 s on 16 vCPUs (AMD EPYC).", "anneals by molecular dynamics, and relaxations with a learned potential, and not DFT (70 atoms): 137 s on one shared H100.", "relaxations with a learned potential, and not DFT, 2 runs (70 to 78 atoms): 1 s each on one shared H100.", "rev-vdW-DF2 relaxation of a slab in our DFT code, 9 runs (70 to 78 atoms): 35 to 399 s each on 16 vCPUs (AMD EPYC, Intel Xeon).", "rev-vdW-DF2 single point on a slab in our DFT code, with a search for lower electronic states, 5 runs (70 to 78 atoms): 18 to 675 s each on 16 vCPUs (AMD EPYC, Intel Xeon).", "a search for a fragment's poses with the learned potential PET-MAD (72 atoms): 280 s on 16 vCPUs (AMD EPYC).", "a search for a fragment's poses among spectators with the learned potential PET-MAD (78 atoms): 235 s on 16 vCPUs (AMD EPYC).", "r²SCAN+rVV10 single point on a slab in our DFT code, with a search for lower electronic states, 2 runs (70 to 78 atoms): 139 to 750 s each on 16 vCPUs (AMD EPYC, Intel Xeon).", "optB88-vdW single point on a slab in our DFT code, with a search for lower electronic states, 2 runs (70 to 78 atoms): 65 to 91 s each on 16 vCPUs (AMD EPYC, Intel Xeon).", "RPBE single point on a slab in our DFT code, with a search for lower electronic states, 2 runs (70 to 78 atoms): 48 to 224 s each on 16 vCPUs (Intel Xeon).", "rev-vdW-DF2 force constants of an adsorbate by finite differences in our DFT code, 2 runs (78 atoms): 451 to 555 s each on 16 vCPUs (AMD EPYC, Intel Xeon)."]}